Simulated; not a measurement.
{"formula": "Ti2VAl", "space_group": "P4/mmm", "property": "electric field gradients and quadrupole couplings", "method": {"name": "r²SCAN", "program": "dft", "known_error": "In our tests on 74 crystals, none a known magnet or with a U, 83 quadrupole couplings lay typically 10% from the measured ones, but small ones can be far off, and in four salts with nearly degenerate d orbitals Fe's Mössbauer splittings were mostly 1.6 to 3 times too large."}, "notes": ["The gradients are for atoms at rest. Vzz is the tensor's principal value of largest size. A coupling is the size of eQVzz/h, for the isotope's tabulated quadrupole moment Q (Stone, IAEA, INDC(NDS)-0833, 2021).", "The gradients are those of the magnetic state, whose order, uneven filling of the orbitals or slight distortion can give a site a gradient or an asymmetry that the structure's symmetry forbids. Where it makes a site's atoms differ, the largest is given. An NQR line leaves out the hyperfine field of that order, which would split it.", "The remaining notes are on the crystal's structure and ground state.", "A non-collinear magnetic order, of which none was calculated, may be lower.", "r²SCAN can give a metal moments that are too large, or that the real one lacks, and can choose the wrong order."], "caution": "Some of these results are doubtful; see the notes after them.", "values": {"sites": {"Ti": {"Vzz_1e21_V_per_m2": 0.12, "asymmetry": 0.0, "isotope": "49Ti", "quadrupole_coupling_size_MHz": 0.744, "highest_NQR_line_MHz": 0.159}, "V": {"Vzz_1e21_V_per_m2": 2.36, "asymmetry": 0.0, "isotope": "51V", "quadrupole_coupling_size_MHz": 2.96, "highest_NQR_line_MHz": 0.635}, "Al": {"Vzz_1e21_V_per_m2": -1.08, "asymmetry": 0.0, "Vzz_axis": "along c", "isotope": "27Al", "quadrupole_coupling_size_MHz": 3.82, "highest_NQR_line_MHz": 1.15}}}, "structure": {"cell": {"a": 3.2, "c": 6.218}, "sites": [["Ti", "2g", 0, 0, 0.2415], ["V", "1c", 0.5, 0.5, 0], ["Al", "1d", 0.5, 0.5, 0.5]], "relaxed_in": "r²SCAN", "starting_structure": "a calculated one from the Alexandria database"}, "ground_state": {"method": "r²SCAN", "program": "dft", "energy_above_hull_meV_per_atom": 31, "magnetic_order": "antiferromagnetic"}, "notes_on_the_results": {"notes": ["By Löwdin's projections, Al's p orbital along the axis of Vzz holds 0.99 electrons, and the two across it 0.86 each on average. These counts move charge from anions to cations, so they compare only between sites with like neighbours, and to about 0.03 electron. In our tests an imbalance of under 0.2 electron followed the gradient poorly.", "At Ti and V, a coarser mesh of k-points may change the gradient by up to a quarter, or by 0.04 × 10²¹ V/m² where it is small.", "The remaining notes are on the crystal's structure and ground state.", "Another structure of this formula, one built by analogy with a form of Ti₂NbAl, in space group Cmcm, lies 28 meV per atom below the crystal."]}, "run_times": {"this_property": ["r²SCAN single point with electric field gradients, 2 runs (8 atoms, spin-polarised): 23 s (1,600 k-points) and 28 s (3,087 k-points) on 16 vCPUs (Intel Xeon).", "r²SCAN single point (8 atoms, 1,728 k-points, spin-polarised): 40 s on 16 vCPUs (Intel Xeon).", "Together these used 24 vCPU-minutes."]}}